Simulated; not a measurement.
{"formula": "FeRuSb4", "space_group": "P2/m", "property": "plasma frequency and Fermi velocity", "method": {"name": "r²SCAN", "program": "The DFT code and BoltzTraP2 26.3.1", "known_error": "In our tests on 28 metals, its plasma frequencies missed the measured ones by 13% in the median and were mostly too high, most of all in the magnets Fe and FeSn, at 1.7 and 2.6 times the measured."}, "notes": ["BoltzTraP2 interpolated the bands from 584 irreducible k-points. The sums over the Fermi surface are at 300 K, without spin–orbit coupling. The plasma frequency is Drude's, unscreened. All electrons are taken to have one mean free path λ, which isn't calculated. Correlations that make electrons heavier are left out.", "These are the figures of the magnetic order that is given, and can change much with that order.", "The remaining notes are on the crystal's structure and ground state.", "r²SCAN puts the magnetic metals Cr, Fe and Co too low in energy beside many of their compounds, so one that has been made can seem unstable, most of all where that element is among its competing phases.", "r²SCAN can give a metal moments that are too large, or that the real one lacks, and can choose the wrong order."], "caution": "Some of these results are doubtful; see the notes after them.", "structure": {"cell": {"a": 5.898, "b": 3.237, "c": 6.633, "beta": 89.82}, "sites": [["Fe", "1a", 0, 0, 0], ["Ru", "1h", 0.5, 0.5, 0.5], ["Sb", "2m", 0.1817, 0, 0.6458], ["Sb", "2n", 0.3089, 0.5, 0.1392]], "relaxed_in": "r²SCAN", "starting_structure": "a calculated one from the Open Quantum Materials Database"}, "values": {"plasma_frequency_eV": 1.38, "rms_fermi_velocity_1e5_m_per_s": 2.54, "resistivity_times_mean_free_path_1e-16_ohm_m2": 70.9, "lowest_plasma_frequency_eV": 1.17, "highest_plasma_frequency_eV": 1.62, "resistivity_times_mean_free_path_along_best_axis_1e-16_ohm_m2": 62.3, "resistivity_times_mean_free_path_along_worst_axis_1e-16_ohm_m2": 89.1}, "ground_state": {"method": "r²SCAN", "program": "dft", "energy_above_hull_meV_per_atom": 44, "magnetic_order": "antiferromagnetic"}, "notes_on_the_results": {"notes": ["The plasma frequency is 1.62 eV along b, 1.31 at 9° from [101] and 1.17 at 16° from [10−1], with a root mean square of 1.38. On their own k-mesh, these sums have 0.24 states per eV and atom at the Fermi level.", "The resistivity times λ is 62.3 × 10⁻¹⁶ Ω m² along b, 66.5 at 20° from [101] and 89.1 at 22° from the normal to the bc plane, with a harmonic mean of 70.9.", "In this method it has few carriers, whose number rests on a slight overlap of the bands, so these figures are only rough."]}, "run_times": {"this_property": ["r²SCAN single point with band energies, 5 runs (12 atoms, 360 k-points, spin-polarised): from 40 s (bands at 85 k-points) to 87 s (bands at 320 k-points) on 16 vCPUs (AMD EPYC), summing to 5.6 min.", "BoltzTraP2, band interpolation and Boltzmann transport, 3 runs (12 atoms, 10 bands): from 3 s (85 irreducible k-points) to 6 s (584 irreducible k-points) on 4 vCPUs (AMD EPYC), summing to 13 s.", "Together these used 91 vCPU-minutes."]}}